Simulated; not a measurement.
{"formula": "K2Ag2GeS4", "space_group": "Fddd", "property": "dielectric response", "method": {"name": "r²SCAN perturbation theory, at 0 K", "program": "dft", "known_error": "In our tests against measurements, in r²SCAN, electronic permittivities under 5, in transition metals' compounds, were typically 10% off (4 crystals), and static ones under 20 were 4% off (85, mostly measured at room temperature)."}, "notes": ["The indices and the reflectance, at normal incidence, hold well below the gap and above the vibrations, and the polarisability is by Clausius and Mossotti's relation. A single permittivity is a mean over directions, and the single index and the reflectance follow from the mean electronic permittivity. The principal indices are listed lowest first, and the birefringence is their spread.", "Tensors have x along a and y in the plane of a and b, and a Born tensor is that of the atom at its site's listed position, with a row for each direction of the field.", "The listed frequencies are harmonic, at Γ and transverse, with each degenerate set given once. Stability away from Γ wasn't calculated.", "The remaining notes are on the crystal's structure and ground state.", "The crystal's relaxation began in space group C2/c with 18 atoms in the primitive cell, and ended within 0.03 Å of the higher symmetry of space group Fddd.", "r²SCAN puts Cu's and Ag's filled d levels too high, so such a compound's gap is typically 0.6 to 1.1 eV too narrow, and can close."], "structure": {"origin_choice": 2, "cell": {"a": 6.378, "b": 13.378, "c": 21.075}, "sites": [["K", "16g", 0.125, 0.125, 0.3123], ["Ag", "16g", 0.125, 0.125, 0.5516], ["Ge", "8a", 0.125, 0.125, 0.125], ["S", "32h", 0.0668, 0.273, 0.4357]], "relaxed_in": "r²SCAN", "starting_structure": "a measured one from the Crystallography Open Database"}, "values": {"static_permittivity": 11.1, "electronic_permittivity": 4.78, "ionic_permittivity": 6.28, "refractive_index": 2.19, "principal_refractive_indices": [2.086, 2.233, 2.238], "birefringence": 0.152, "reflectance_below_the_gap": 0.139, "electronic_polarisability_Å3_per_formula_unit": 29.9, "static_permittivity_tensor": [[12.7, 0, 0], [0, 10.1, 0], [0, 0, 10.5]], "electronic_permittivity_tensor": [[4.99, 0, 0], [0, 4.35, 0], [0, 0, 5.01]], "born_charges_e": [{"site": "K", "mean": 1.25, "tensor": [[1.21, 0, 0], [-0.07, 1.34, 0], [0, 0, 1.21]]}, {"site": "Ag", "mean": 0.79, "tensor": [[0.79, 0.32, 0], [0.09, 0.6, 0], [0, 0, 0.96]]}, {"site": "Ge", "mean": 2.83, "tensor": [[3.57, 0, 0], [0, 2.24, 0], [0, 0, 2.69]]}, {"site": "S", "mean": -1.73, "tensor": [[-1.89, 0.32, -0.42], [0.24, -1.53, 0.43], [-0.49, 0.46, -1.76]]}], "infrared_active_frequencies_cm-1": [38, 46, 48, 66, 73, 92, 93, 112, 121, 124, 154, 167, 202, 232, 292, 305, 348, 358, 368], "permittivity_that_each_adds": [1.37, 0.97, 0.95, 0.54, 0.12, 0.0, 0.13, 0.39, 0.16, 0.4, 0.09, 0.07, 0.25, 0.0, 0.13, 0.09, 0.29, 0.22, 0.12], "other_optical_frequencies_cm-1": [30, 31, 37, 47, 58, 59, 63, 68, 74, 80, 101, 104, 107, 115, 125, 132, 139, 150, 171, 181, 190, 202, 232, 273, 275, 297, 313, 333, 347, 364, 383, 391], "highest_polar_longitudinal_frequency_cm-1": 386}, "ground_state": {"method": "r²SCAN", "program": "dft", "energy_above_hull_meV_per_atom": 0, "magnetic_order": "none"}, "notes_on_the_results": {"notes": ["Of the 6.28 that the ions add to the mean permittivity, 1.37 comes from the vibration at 38 cm⁻¹ (kinetic energy 71% Ag, 16% K and 12% S), 0.97 from that at 46 cm⁻¹ (44% Ag, 27% K and 22% S) and 0.95 from that at 48 cm⁻¹ (56% Ag, 20% S and 14% K). The polar vibrations' mean frequency, weighted by what each adds and taken over inverse squares, is 55 cm⁻¹.", "The lowest optical vibration's kinetic energy is 97% Ag, and the highest one's 68% S and 32% Ge.", "The structure's symmetry forbids piezoelectricity."]}, "run_times": {"this_property": ["r²SCAN DFPT Γ-point phonons, permittivity and Born charges with their ground state (18 atoms, 48 k-points, further k-points of its own for the field's response): 74 s on 16 vCPUs (AMD EPYC).", "r²SCAN DFPT Γ-point phonons with their ground state (18 atoms, 144 k-points): 2.6 min on 16 vCPUs (AMD EPYC).", "Together these used 62 vCPU-minutes."]}}